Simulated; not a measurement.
{"material": "amorphous SiO₂/largely crystalline HfO₂ with an oxide layer of 75% Ta and 25% Al", "family": "dipole layers between amorphous silica and largely crystalline hafnia", "design": {"dopant": "Al", "codopant": "Ta", "share": 75}, "added_cations_1e14_per_cm2": {"Al": 1.81, "Ta": 5.44}, "method": "Learned potentials made this structure. NEP89 quenched the two films, and PET-MAD relaxed them, and then, with every mass set to 25 u, melted the middle of the stack at 5000 K, held it at 3200 K for 4.5 ps, cooled it to 1400 K in 9 ps and then to 100 K, and relaxed it. r²SCAN at 500 eV (PAW, Γ point, dipole correction) then relaxed it for up to 12 steps, towards 0.12 eV/Å. Atoms tagged 0 stayed where the potentials put them, and those tagged 2 moved as one body. The undoped stacks' and crystalline oxides' values were calculated beforehand in the DFT code, with the same PAW files. A threshold shift is the vacuum step of a blank, which is the same stack with a layer of HfO₂, less this stack's.", "check_against_measurements": "This method missed its check: for six elements, differences between mean shifts were 0.32 V off, where 0.25 was allowed and predicting no change gives 0.44. That supports a large change's direction, and not its size. The other quantities are unchecked. Measured with Al alone, in other stacks: +40 mV for each 10¹⁴/cm² (Suarez-Segovia et al., IEEE Electron Device Letters), and +0.12 V for 0.56 nm of its oxide (Zheng et al., IEEE Transactions on Electron Devices, 2022).", "limits": "There is no silicon channel, gate metal or fixed charge, and the layer was put at the interface by hand. The potentials have no explicit long-range electrostatics. PET-MAD's energies favour large dipoles more than r²SCAN's do, so it probably exaggerates differences between layers. The slab's free faces can set its gap. The melt's height is fixed by an assumed volume for each oxide, which the added thickness mostly repeats.", "note": "This is one small glass. Its step scatters from glass to glass by 0.6 to 1.2 V, depending on the layer, so only the mean of many is a prediction. A state's shares are as the DFT code divides it among the atoms, and another division would give other shares.", "zero_of_the_shifts": "The blank only adds HfO₂ to HfO₂, which should shift nothing, yet its vacuum step lies 0.26 ± 0.05 V from that of the stack with no layer, for an unknown cause. So the zero of these shifts is unsure by about that much, and those from the blank were mostly more negative than the measured ones.", "threshold_shift_of_all_cells_V": {"mean": 0.017, "standard_error": 0.079, "cells": 126, "mean_from_the_stack_with_no_layer": 0.278}, "r2SCAN": {"vacuum_step_hafnia_less_silica_eV": -1.494, "slab_gap_eV": 4.443, "highest_filled_state_shares": {"O": 0.95, "Si": 0.0, "Hf": 0.04, "Ta": 0.0, "Al": 0.0}, "lowest_empty_state_shares": {"O": 0.34, "Si": 0.01, "Hf": 0.1, "Ta": 0.56, "Al": 0.0}, "threshold_shift_V": -0.367, "largest_force_left_eV_per_angstrom": 0.104, "dopants": {"Al": {"effective_coordination_number": 4.47, "oxygen_bond_angstrom": 1.798, "share_of_its_oxygens_on_Si": 0.0, "share_of_its_oxygens_on_Hf": 0.88}, "Ta": {"effective_coordination_number": 4.48, "oxygen_bond_angstrom": 1.898, "share_of_its_oxygens_on_Si": 0.18, "share_of_its_oxygens_on_Hf": 0.5}}, "Si_O_Si_bridges": 46, "oxygens_on_one_Si": 4, "O_O_bonds": 0}, "structure_from_the_learned_potentials": {"cell_angstrom": [10.5, 10.5, 29.0], "elements": "O O O O Si O Si O O O O O Si O O Si Si Si O Si Si O O O Si O Si O O Si O O O Si O O O O O Si Si O O Si O O O O O Si Si O O O O O O Si Si O Si O O O Si Si O O Si O O Si O Hf Hf O O O O O O O O O O O O Hf O O Hf Hf O O O Hf Hf O O Hf O Hf Hf O Hf Hf Hf Hf O O Hf O Hf O O O O O O O O O O Hf O O O O Hf Hf Hf Hf O O O O Hf O Hf O O Hf O O O Ta O O Ta O Al O O O O O O O Ta O Ta Ta Al O O O O Ta O O", "tags": "01001111001000010100011011110001001000001110110010001011111100011010110121211222221112211222122211121112112111222212111121112122211212222221211111111111111111111111111111", "positions_angstrom": [[7.958, 3.794, 7.42], [6.013, 8.368, 9.805], [5.118, 6.359, 5.12], [9.864, 5.05, 5.87], [2.87, 9.75, 9.294], [0.788, 2.88, 9.54], [3.381, 4.523, 10.632], [6.054, 9.934, 11.794], [9.252, 0.925, 7.572], [0.346, 1.408, 5.439], [4.792, 4.064, 11.319], [6.62, 9.999, 7.434], [1.799, 3.466, 8.383], [5.679, 4.941, 7.209], [5.818, 0.955, 5.261], [0.079, 7.443, 11.855], [1.825, 1.175, 6.116], [5.834, 8.363, 11.42], [1.164, 7.209, 6.327], [4.845, 2.131, 5.812], [5.746, 4.946, 5.576], [6.479, 3.54, 9.464], [6.606, 2.092, 11.639], [1.703, 10.051, 6.122], [0.953, 1.44, 10.306], [4.461, 7.783, 12.11], [7.986, 6.165, 11.472], [7.352, 4.684, 11.651], [5.318, 7.782, 7.45], [0.31, 5.913, 6.901], [3.46, 8.271, 5.775], [2.218, 4.066, 11.614], [8.858, 8.914, 8.601], [5.643, 9.071, 8.383], [2.811, 8.839, 10.605], [2.117, 8.838, 8.201], [7.311, 4.863, 5.112], [4.976, 3.59, 5.06], [1.847, 2.175, 7.404], [2.095, 8.552, 6.602], [9.337, 7.465, 9.165], [10.029, 8.736, 12.641], [7.673, 0.427, 9.862], [9.296, 1.217, 5.942], [8.027, 2.969, 15.562], [3.188, 3.872, 9.14], [4.357, 10.012, 8.701], [9.771, 6.56, 7.927], [8.182, 6.596, 9.918], [6.4, 3.652, 7.893], [5.002, 7.804, 5.85], [8.697, 2.614, 5.366], [0.034, 7.683, 10.246], [8.28, 0.032, 5.393], [10.217, 0.433, 9.939], [8.355, 0.268, 12.471], [3.323, 6.147, 10.465], [8.991, 0.047, 8.939], [7.17, 0.58, 11.411], [1.652, 7.203, 12.236], [6.719, 10.214, 5.797], [3.318, 1.574, 5.538], [5.481, 2.404, 7.322], [1.161, 1.7, 11.892], [8.914, 9.599, 13.436], [8.514, 4.124, 5.924], [2.26, 0.677, 9.684], [6.064, 8.851, 5.172], [6.308, 3.58, 11.048], [6.926, 7.296, 12.052], [1.253, 4.799, 7.634], [3.027, 7.453, 11.372], [6.307, 2.439, 22.116], [8.622, 9.358, 19.838], [7.772, 2.437, 23.509], [4.37, 8.923, 17.963], [10.162, 4.156, 20.241], [1.054, 5.94, 22.119], [1.055, 9.444, 22.116], [1.057, 2.443, 22.126], [9.03, 9.453, 21.918], [3.818, 7.693, 23.875], [4.922, 0.679, 20.172], [9.902, 2.45, 18.219], [5.16, 3.15, 15.234], [6.624, 4.185, 23.938], [3.781, 9.454, 21.92], [0.676, 7.64, 18.399], [3.136, 4.438, 16.632], [3.817, 4.191, 23.886], [5.194, 7.688, 22.409], [7.777, 5.936, 23.508], [5.118, 5.887, 14.914], [1.38, 7.692, 23.928], [9.033, 2.44, 21.927], [5.188, 0.69, 22.408], [3.615, 2.455, 16.336], [4.897, 7.836, 20.314], [9.947, 9.576, 18.371], [10.438, 0.693, 22.411], [4.824, 6.074, 18.426], [5.988, 7.699, 18.497], [3.518, 9.408, 19.82], [6.63, 7.688, 23.934], [3.42, 5.974, 19.767], [0.779, 0.77, 18.555], [7.777, 9.441, 23.505], [3.471, 2.481, 19.748], [10.232, 0.853, 20.281], [2.29, 7.875, 19.843], [2.527, 5.94, 23.505], [6.304, 9.439, 22.119], [2.525, 2.441, 23.513], [9.064, 4.192, 23.882], [9.93, 5.93, 18.28], [1.373, 0.69, 23.937], [0.053, 7.903, 16.401], [10.394, 3.083, 13.923], [1.905, 6.016, 18.351], [4.642, 2.719, 18.129], [9.064, 0.689, 23.883], [10.107, 7.701, 20.233], [4.948, 4.065, 20.248], [8.818, 5.848, 19.885], [6.621, 0.69, 23.934], [7.765, 8.666, 14.119], [3.815, 0.693, 23.882], [1.376, 4.194, 23.94], [10.442, 7.693, 22.406], [8.705, 2.457, 19.852], [9.96, 2.64, 15.836], [10.441, 4.189, 22.414], [6.924, 7.497, 16.675], [9.031, 5.942, 21.922], [9.069, 7.694, 23.875], [3.784, 5.938, 21.922], [2.526, 9.444, 23.503], [3.782, 2.445, 21.927], [5.189, 4.186, 22.413], [2.827, 7.3, 16.048], [6.305, 5.936, 22.123], [0.853, 4.261, 18.411], [2.386, 4.168, 19.926], [0.437, 0.942, 16.477], [7.763, 0.65, 20.399], [6.598, 7.389, 14.909], [2.074, 2.402, 18.07], [2.4, 0.598, 19.821], [1.591, 3.124, 13.201], [2.202, 4.929, 14.002], [6.42, 0.691, 19.257], [2.529, 2.287, 14.548], [3.976, 0.496, 16.277], [0.425, 4.136, 16.462], [6.592, 4.615, 17.292], [5.026, 8.588, 15.059], [7.526, 5.727, 14.614], [1.829, 9.492, 17.548], [0.543, 9.585, 15.858], [7.609, 7.465, 19.69], [3.263, 5.67, 15.322], [6.662, 4.229, 15.534], [6.069, 3.769, 18.804], [9.689, 10.272, 14.67], [7.581, 4.302, 19.767], [7.016, 2.204, 18.645], [9.47, 6.264, 12.166], [3.608, 9.184, 16.142], [6.882, 9.628, 18.629], [2.102, 9.502, 14.875]]}, "structure_after_r2SCAN": {"cell_angstrom": [10.5, 10.5, 29.0], "elements": "O O O O Si O Si O O O O O Si O O Si Si Si O Si Si O O O Si O Si O O Si O O O Si O O O O O Si Si O O Si O O O O O Si Si O O O O O O Si Si O Si O O O Si Si O O Si O O Si O Hf Hf O O O O O O O O O O O O Hf O O Hf Hf O O O Hf Hf O O Hf O Hf Hf O Hf Hf Hf Hf O O Hf O Hf O O O O O O O O O O Hf O O O O Hf Hf Hf Hf O O O O Hf O Hf O O Hf O O O Ta O O Ta O Al O O O O O O O Ta O Ta Ta Al O O O O Ta O O", "tags": "01001111001000010100011011110001001000001110110010001011111100011010110121211222221112211222122211121112112111222212111121112122211212222221211111111111111111111111111111", "positions_angstrom": [[7.958, 3.794, 7.42], [6.041, 8.398, 9.809], [5.118, 6.359, 5.12], [9.864, 5.05, 5.87], [2.869, 9.767, 9.284], [0.79, 2.887, 9.536], [3.414, 4.592, 10.568], [6.131, 9.984, 11.799], [9.252, 0.925, 7.572], [0.346, 1.408, 5.439], [4.8, 4.116, 11.296], [6.62, 9.999, 7.434], [1.799, 3.466, 8.383], [5.679, 4.941, 7.209], [5.818, 0.955, 5.261], [0.143, 7.484, 11.806], [1.825, 1.175, 6.116], [5.881, 8.419, 11.424], [1.164, 7.209, 6.327], [4.845, 2.131, 5.812], [5.746, 4.946, 5.576], [6.496, 3.592, 9.465], [6.627, 2.149, 11.627], [1.703, 10.051, 6.122], [0.984, 1.454, 10.31], [4.501, 7.829, 12.082], [8.023, 6.219, 11.497], [7.357, 4.747, 11.671], [5.318, 7.782, 7.45], [0.31, 5.913, 6.901], [3.46, 8.271, 5.775], [2.214, 4.17, 11.522], [8.858, 8.914, 8.601], [5.643, 9.071, 8.383], [2.818, 8.884, 10.61], [2.117, 8.838, 8.201], [7.311, 4.863, 5.112], [4.976, 3.59, 5.06], [1.847, 2.175, 7.404], [2.095, 8.552, 6.602], [9.353, 7.47, 9.16], [10.137, 8.845, 12.497], [7.701, 0.468, 9.848], [9.296, 1.217, 5.942], [8.29, 3.112, 15.496], [3.205, 3.891, 9.103], [4.357, 10.012, 8.701], [9.771, 6.56, 7.927], [8.198, 6.627, 9.936], [6.4, 3.652, 7.893], [5.002, 7.804, 5.85], [8.697, 2.614, 5.366], [0.09, 7.664, 10.192], [8.28, 0.032, 5.393], [10.251, 0.437, 9.939], [8.451, 0.398, 12.421], [3.384, 6.214, 10.393], [9.016, 0.052, 8.943], [7.22, 0.648, 11.4], [1.702, 7.213, 12.205], [6.719, 10.214, 5.797], [3.318, 1.574, 5.538], [5.481, 2.404, 7.322], [1.255, 1.736, 11.884], [9.105, 9.75, 13.346], [8.514, 4.124, 5.924], [2.28, 0.704, 9.657], [6.064, 8.851, 5.172], [6.325, 3.64, 11.046], [6.983, 7.374, 12.084], [1.253, 4.799, 7.634], [3.07, 7.489, 11.344], [6.604, 2.667, 22.025], [8.912, 9.569, 19.745], [8.068, 2.664, 23.418], [4.644, 9.113, 17.872], [10.462, 4.377, 20.152], [1.35, 6.167, 22.028], [1.351, 9.671, 22.025], [1.353, 2.67, 22.035], [9.326, 9.68, 21.827], [4.115, 7.921, 23.784], [5.231, 0.897, 20.084], [10.195, 2.666, 18.124], [5.416, 3.29, 15.144], [6.921, 4.412, 23.847], [4.078, 9.681, 21.828], [0.974, 7.85, 18.306], [3.41, 4.606, 16.551], [4.113, 4.419, 23.794], [5.491, 7.915, 22.318], [8.073, 6.164, 23.416], [5.368, 6.033, 14.836], [1.676, 7.92, 23.837], [9.329, 2.668, 21.836], [5.485, 0.917, 22.317], [3.884, 2.611, 16.246], [5.203, 8.05, 20.221], [10.234, 9.798, 18.281], [10.735, 0.92, 22.32], [5.122, 6.294, 18.325], [6.284, 7.92, 18.389], [3.823, 9.62, 19.737], [6.926, 7.915, 23.843], [3.731, 6.203, 19.671], [1.071, 0.976, 18.465], [8.073, 9.669, 23.414], [3.769, 2.686, 19.655], [10.538, 1.088, 20.188], [2.587, 8.102, 19.757], [2.823, 6.167, 23.414], [6.6, 9.666, 22.028], [2.822, 2.668, 23.422], [9.361, 4.419, 23.791], [10.243, 6.147, 18.202], [1.669, 0.917, 23.846], [0.329, 8.106, 16.323], [10.611, 3.275, 13.889], [2.222, 6.246, 18.253], [4.933, 2.902, 18.042], [9.36, 0.916, 23.792], [10.401, 7.928, 20.141], [5.254, 4.278, 20.148], [9.116, 6.066, 19.798], [6.918, 0.917, 23.843], [7.99, 8.818, 14.062], [4.111, 0.92, 23.79], [1.672, 4.421, 23.849], [10.738, 7.92, 22.315], [9.0, 2.676, 19.761], [10.226, 2.854, 15.824], [10.737, 4.416, 22.323], [7.228, 7.647, 16.6], [9.328, 6.17, 21.831], [9.365, 7.921, 23.784], [4.08, 6.165, 21.831], [2.822, 9.672, 23.412], [4.078, 2.672, 21.836], [5.485, 4.413, 22.322], [3.073, 7.475, 15.897], [6.602, 6.163, 22.032], [1.166, 4.497, 18.325], [2.698, 4.387, 19.822], [0.693, 1.134, 16.388], [8.063, 0.864, 20.305], [6.846, 7.531, 14.842], [2.36, 2.599, 17.984], [2.701, 0.797, 19.717], [1.775, 3.202, 13.142], [2.498, 5.007, 13.903], [6.722, 0.906, 19.16], [2.737, 2.397, 14.501], [4.276, 0.661, 16.162], [0.703, 4.366, 16.388], [6.857, 4.792, 17.177], [5.282, 8.734, 14.983], [7.775, 5.871, 14.523], [2.108, 9.693, 17.438], [0.793, 9.785, 15.749], [7.907, 7.673, 19.577], [3.512, 5.817, 15.219], [6.926, 4.368, 15.432], [6.363, 3.973, 18.703], [9.953, 10.425, 14.53], [7.879, 4.529, 19.655], [7.318, 2.421, 18.562], [9.513, 6.34, 12.167], [3.86, 9.354, 16.054], [7.178, 9.846, 18.531], [2.365, 9.712, 14.787]]}, "run_times": ["melt and quench of 2 cells with the learned potential PET-MAD, 64 runs (170 atoms): 2,696 to 5,265 s each on 4 vCPUs (AMD EPYC, Intel Xeon).", "r²SCAN relaxation, 128 runs (170 atoms): 122 to 1,030 s each on 16 vCPUs (AMD EPYC, Intel Xeon).", "HSE06 single point, 4 runs (170 atoms): 577 to 1,175 s each on 16 vCPUs (Intel Xeon)."]}